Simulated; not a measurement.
{"formula": "Sr2Pd3In5", "space_group": "Cmc2_1", "property": "orbital make-up of the electronic states", "method": {"name": "r²SCAN, with Löwdin's projections of the states", "program": "our DFT code", "known_error": "In our tests on 61 crystals, our DFT code and VASP agreed within 0.05 eV on a centre and 1 point on a share nine times in ten, but another choice of orbitals often changes a share by 10 to 60% of itself, and typically moves a centre by 0.1 eV, or by 0.3 for an early metal's d and 0.7 for a metal's p."}, "notes": ["Our DFT code projects the states on free atoms' orbitals, made orthogonal by Löwdin's method, and our own script averages over energy, so counts and shares are approximate.", "A shell's centre is the mean energy of the middle 80% of its filled states, over all its element's atoms, and its marks are the means around their 10% and 90% points. Its count includes its share of the bonds, so a formally empty shell has one too.", "Energies are from the Fermi level, and states are counted down to −12 eV, or −17 for In 5s and In 5p. A shell may have gaps between its marks, so its centre is a mean and needn't be a level. Weight in a distant band can pull a mark far out, and the centre too.", "Densities of states are of both spins, and are converged to about 5%, except beside narrow peaks and in dips. Those at the Fermi level are averaged over about 0.1 eV, so beside a steep edge they take in its tail.", "The rest of the states lies in shells that aren't named, such as most elements' outer s, or in no orbital, as between the atoms. Most metals' empty p shells aren't projected on, so their neighbours' counts and shares take in part of that weight.", "The empty d shell of Sr is projected on for the shares, and not for the counts.", "The d shell of Sr is wide enough to take in part of the neighbours' states, so its weight at the Fermi level can be too high.", "These states are calculated without spin–orbit coupling, which would split In 5p."], "structure": {"cell": {"a": 4.633, "b": 26.833, "c": 7.502}, "sites": [["Sr", "4a", 0, 0.0241, 0], ["Sr", "4a", 0, 0.3246, 0.0718], ["Pd", "4a", 0, 0.1095, 0.7517], ["Pd", "4a", 0, 0.271, 0.5873], ["Pd", "4a", 0, 0.4495, 0.7894], ["In", "4a", 0, 0.0994, 0.3752], ["In", "4a", 0, 0.2059, 0.8846], ["In", "4a", 0, 0.2106, 0.2803], ["In", "4a", 0, 0.3732, 0.5238], ["In", "4a", 0, 0.4477, 0.1713]], "relaxed_in": "r²SCAN", "starting_structure": "a calculated one from the Alexandria database"}, "values": {"filled_shells": {"Pd 4d": {"electrons_per_atom": 9.4, "centre_eV": -3.01, "lower_mark_eV": -4.0, "upper_mark_eV": -2.1}, "In 5s": {"electrons_per_atom": 1.3, "centre_eV": -5.41, "lower_mark_eV": -7.7, "upper_mark_eV": -1.4}, "In 5p": {"electrons_per_atom": 2.1, "centre_eV": -2.53, "lower_mark_eV": -6.2, "upper_mark_eV": -0.3}}, "states_at_the_fermi_level_per_eV_per_atom": 0.48, "mean_states_per_eV_per_atom_in_ranges_from_the_fermi_level": {"−1.5 to 0 eV": 0.45, "−0.3 to 0 eV": 0.49, "0 to 0.3 eV": 0.48, "0 to 1.5 eV": 0.38}, "shares_at_the_fermi_level_percent": {"In 5p": 55, "Sr 4d": 18, "Pd 4d": 13, "In 5s": 7, "the rest": 7}, "states_at_the_fermi_level_per_eV_per_atom_of_its_element": {"Sr 4d": 0.43, "Pd 4d": 0.21, "In 5s": 0.07, "In 5p": 0.53}}, "ground_state": {"method": "r²SCAN", "program": "our DFT code", "energy_above_hull_meV_per_atom": 45, "magnetic_order": "none"}, "notes_on_the_results": {"notes": ["Within 1.5 eV of the Fermi level the density of states, per eV and atom and averaged over about 0.1 eV, is highest (0.50) at −0.05 eV. Within 1.5 eV of the Fermi level it is lowest (0.26) at the upper end of that range.", "The remaining notes are on the crystal's structure and ground state.", "Another structure of this formula, one from Alexandria in space group Ibam, lies 12 meV per atom below the crystal."]}, "run_times": {"this_property": ["Our DFT code, r²SCAN single point with density of states, 2 runs (20 atoms, 320 k-points, 2,025-point k-mesh for the density of states): 8.4 to 11 min each on 16 vCPUs (Intel Xeon).", "Of these, the runs added for the analysis of the shells (methods run: r²SCAN) used 2.2 vCPU-hours.", "Of these, the runs added for the analysis of the Fermi level (methods run: r²SCAN) used 2.9 vCPU-hours.", "A calculation may also rest on runs that weren't added for it."]}}